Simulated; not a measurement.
{"material": "amorphous SiO₂/largely crystalline HfO₂ with an oxide layer of 75% Ce and 25% Al", "family": "dipole layers between amorphous silica and largely crystalline hafnia", "design": {"dopant": "Al", "codopant": "Ce", "share": 75}, "added_cations_1e14_per_cm2": {"Al": 1.81, "Ce": 5.44}, "method": "Learned potentials made this structure. NEP89 quenched the two films, and PET-MAD relaxed them, and then, with every mass set to 25 u, melted the middle of the stack at 5000 K, held it at 3200 K for 4.5 ps, cooled it to 1400 K in 9 ps and then to 100 K, and relaxed it. r²SCAN at 500 eV (PAW, Γ point, dipole correction) then relaxed it for up to 12 steps, towards 0.12 eV/Å. Atoms tagged 0 stayed where the potentials put them, and those tagged 2 moved as one body. The undoped stacks' and crystalline oxides' values were calculated beforehand in the DFT code, with the same PAW files. A threshold shift is the vacuum step of a blank, which is the same stack with a layer of HfO₂, less this stack's.", "check_against_measurements": "This method missed its check: for six elements, differences between mean shifts were 0.32 V off, where 0.25 was allowed and predicting no change gives 0.44. That supports a large change's direction, and not its size. The other quantities are unchecked. Measured with Al alone, in other stacks: +40 mV for each 10¹⁴/cm² (Suarez-Segovia et al., IEEE Electron Device Letters), and +0.12 V for 0.56 nm of its oxide (Zheng et al., IEEE Transactions on Electron Devices, 2022). No measured shift was compared for Ce.", "limits": "There is no silicon channel, gate metal or fixed charge, and the layer was put at the interface by hand. The potentials have no explicit long-range electrostatics. PET-MAD's energies favour large dipoles more than r²SCAN's do, so it probably exaggerates differences between layers. The slab's free faces can set its gap. The melt's height is fixed by an assumed volume for each oxide, which the added thickness mostly repeats.", "note": "This is one small glass. Its step scatters from glass to glass by 0.6 to 1.2 V, depending on the layer, so only the mean of many is a prediction. A state's shares are as the DFT code divides it among the atoms, and another division would give other shares.", "zero_of_the_shifts": "The blank only adds HfO₂ to HfO₂, which should shift nothing, yet its vacuum step lies 0.26 ± 0.05 V from that of the stack with no layer, for an unknown cause. So the zero of these shifts is unsure by about that much, and those from the blank were mostly more negative than the measured ones.", "threshold_shift_of_all_cells_V": {"mean": -0.369, "standard_error": 0.062, "cells": 121, "mean_from_the_stack_with_no_layer": -0.102}, "r2SCAN": {"vacuum_step_hafnia_less_silica_eV": -1.198, "slab_gap_eV": 1.365, "highest_filled_state_shares": {"Si": 0.0, "O": 0.95, "Hf": 0.05, "Ce": 0.0, "Al": 0.0}, "lowest_empty_state_shares": {"Si": 0.0, "O": 0.04, "Hf": 0.0, "Ce": 0.96, "Al": 0.0}, "threshold_shift_V": -0.581, "largest_force_left_eV_per_angstrom": 0.054, "dopants": {"Al": {"effective_coordination_number": 4.43, "oxygen_bond_angstrom": 1.825, "share_of_its_oxygens_on_Si": 0.33, "share_of_its_oxygens_on_Hf": 0.22}, "Ce": {"effective_coordination_number": 5.24, "oxygen_bond_angstrom": 2.254, "share_of_its_oxygens_on_Si": 0.39, "share_of_its_oxygens_on_Hf": 0.5}}, "Si_O_Si_bridges": 42, "oxygens_on_one_Si": 12, "O_O_bonds": 0}, "structure_from_the_learned_potentials": {"cell_angstrom": [10.5, 10.5, 29.0], "elements": "Si O O Si O O O O O O O O O O Si O O O O Si O Si O Si O O O Si O O Si O Si Si O O O O O Si O O Si Si Si Si Si O O O O O O Si Si O O O Si Si Si Si O O O O O O Si Si O O O O O Hf O O Hf Hf O O O Hf Hf O Hf O Hf O O Hf O O O O O O O O O O Hf Hf O Hf O Hf Hf Hf O O Hf O O O O O O O O Hf O O O O O O Hf O O Hf O Hf Hf O Hf O Hf Hf Hf O O O O O Ce O O Ce Al O O Ce O Al O O O O Ce O Ce O O Ce O", "tags": "01100000110010110111111101010010011001101110101111100110110000110000011012222112121222122211122222122121112111112111221112112121122211112221212211111111111111111111111", "positions_angstrom": [[5.218, 5.362, 7.822], [1.162, 6.665, 12.192], [8.6, 3.675, 9.071], [4.324, 3.213, 5.933], [1.137, 1.319, 5.749], [6.629, 0.207, 5.951], [0.399, 10.289, 7.903], [4.559, 6.758, 7.263], [9.736, 6.322, 14.028], [2.435, 1.576, 12.103], [2.836, 3.386, 5.291], [2.194, 7.564, 6.479], [0.847, 8.257, 9.854], [7.838, 1.337, 8.069], [1.297, 3.167, 9.126], [9.016, 6.053, 10.059], [4.456, 1.588, 6.062], [9.087, 9.451, 9.582], [6.712, 4.491, 11.477], [9.811, 1.855, 10.991], [5.215, 5.216, 9.451], [4.359, 9.924, 9.266], [3.687, 0.637, 10.099], [8.588, 2.373, 15.874], [0.028, 6.51, 5.33], [10.058, 0.37, 11.698], [10.154, 7.907, 7.484], [0.764, 8.086, 11.478], [5.563, 3.87, 5.057], [4.366, 4.037, 7.356], [0.015, 3.05, 13.621], [4.326, 9.26, 6.11], [7.028, 4.199, 5.759], [9.522, 4.994, 8.97], [9.67, 8.342, 11.878], [3.38, 8.829, 8.475], [7.637, 2.713, 5.967], [5.361, 9.088, 10.218], [4.6, 3.03, 11.36], [1.472, 2.885, 6.028], [0.97, 4.365, 13.682], [7.478, 9.862, 11.693], [6.113, 8.943, 11.652], [0.607, 7.782, 6.161], [0.769, 5.995, 13.68], [0.201, 0.11, 6.282], [8.976, 9.663, 11.192], [7.325, 1.879, 19.719], [9.981, 3.033, 12.073], [8.268, 1.678, 10.579], [6.644, 7.434, 11.872], [1.792, 2.91, 7.619], [9.182, 0.542, 5.97], [5.618, 3.941, 10.443], [7.687, 2.386, 9.243], [9.522, 5.233, 7.38], [6.161, 2.812, 9.398], [2.633, 3.11, 9.969], [10.381, 8.952, 8.716], [7.81, 1.194, 6.467], [5.103, 0.162, 6.503], [3.623, 8.076, 7.05], [0.565, 4.586, 9.317], [0.29, 2.018, 9.728], [5.194, 0.178, 8.111], [0.514, 9.245, 5.446], [6.644, 5.122, 7.054], [0.252, 3.848, 5.554], [9.777, 5.136, 5.793], [3.374, 2.029, 10.91], [0.354, 5.104, 16.664], [8.309, 4.967, 5.071], [0.205, 9.789, 20.161], [5.401, 8.495, 22.118], [5.402, 5.776, 21.934], [1.904, 7.03, 23.516], [1.904, 5.777, 21.934], [2.057, 9.951, 18.261], [7.033, 3.497, 18.525], [5.399, 1.775, 23.507], [3.534, 4.312, 16.066], [3.649, 0.482, 23.872], [8.834, 4.385, 18.25], [7.15, 9.612, 22.404], [0.152, 4.368, 22.422], [1.898, 3.25, 22.125], [3.596, 8.572, 18.634], [7.148, 2.922, 23.941], [8.898, 1.775, 23.51], [8.901, 3.253, 22.129], [0.357, 9.458, 16.391], [2.361, 5.827, 16.571], [6.902, 4.55, 20.259], [7.15, 8.177, 23.938], [1.894, 0.526, 21.921], [8.905, 5.781, 21.94], [8.898, 0.528, 21.921], [1.903, 8.497, 22.118], [7.396, 5.226, 14.029], [0.149, 2.921, 23.943], [5.399, 0.524, 21.92], [1.84, 6.646, 14.735], [3.651, 4.365, 22.414], [1.903, 0.851, 19.766], [0.415, 4.627, 20.139], [5.312, 5.745, 19.855], [3.653, 8.178, 23.937], [2.042, 5.808, 19.889], [3.729, 2.941, 17.758], [0.218, 3.65, 18.321], [7.136, 9.844, 20.2], [3.614, 4.623, 20.377], [5.402, 7.028, 23.517], [6.726, 8.726, 16.406], [3.659, 7.159, 20.001], [3.702, 1.87, 19.622], [7.148, 0.48, 23.877], [3.654, 5.733, 23.889], [6.609, 6.11, 16.355], [5.474, 2.439, 14.755], [1.763, 2.15, 18.008], [3.652, 9.613, 22.4], [0.032, 1.921, 19.74], [2.255, 4.594, 18.247], [7.152, 5.734, 23.894], [5.233, 4.42, 18.259], [8.902, 8.499, 22.126], [9.022, 7.499, 17.848], [8.953, 0.69, 19.885], [5.402, 3.249, 22.122], [0.159, 5.734, 23.897], [1.898, 1.775, 23.509], [4.754, 6.718, 14.538], [5.434, 0.689, 19.719], [7.327, 8.666, 18.274], [8.908, 10.058, 18.264], [0.153, 9.615, 22.402], [0.146, 0.48, 23.877], [8.904, 7.032, 23.522], [0.081, 8.767, 18.188], [7.151, 4.367, 22.419], [3.652, 9.916, 20.287], [3.649, 2.922, 23.938], [0.156, 8.178, 23.936], [0.651, 1.609, 13.996], [7.767, 1.014, 15.644], [1.462, 0.701, 16.162], [1.693, 9.221, 12.158], [3.919, 7.152, 17.125], [8.691, 5.714, 16.2], [1.513, 0.379, 12.913], [5.077, 9.393, 12.798], [5.632, 1.913, 17.894], [8.116, 5.971, 12.111], [7.483, 3.513, 16.376], [5.418, 7.518, 16.038], [4.43, 9.133, 15.548], [1.565, 7.269, 18.397], [3.558, 1.386, 16.406], [6.191, 7.292, 19.048], [5.638, 0.557, 15.895], [5.258, 9.798, 18.254], [5.618, 4.464, 14.831], [9.229, 3.206, 14.594], [2.292, 10.202, 14.369], [3.477, 8.388, 13.84], [9.858, 2.192, 16.893]]}, "structure_after_r2SCAN": {"cell_angstrom": [10.5, 10.5, 29.0], "elements": "Si O O Si O O O O O O O O O O Si O O O O Si O Si O Si O O O Si O O Si O Si Si O O O O O Si O O Si Si Si Si Si O O O O O O Si Si O O O Si Si Si Si O O O O O O Si Si O O O O O Hf O O Hf Hf O O O Hf Hf O Hf O Hf O O Hf O O O O O O O O O O Hf Hf O Hf O Hf Hf Hf O O Hf O O O O O O O O Hf O O O O O O Hf O O Hf O Hf Hf O Hf O Hf Hf Hf O O O O O Ce O O Ce Al O O Ce O Al O O O O Ce O Ce O O Ce O", "tags": "01100000110010110111111101010010011001101110101111100110110000110000011012222112121222122211122222122121112111112111221112112121122211112221212211111111111111111111111", "positions_angstrom": [[5.218, 5.362, 7.822], [1.168, 6.646, 12.15], [8.615, 3.675, 9.084], [4.324, 3.213, 5.933], [1.137, 1.319, 5.749], [6.629, 0.207, 5.951], [0.399, 10.289, 7.903], [4.559, 6.758, 7.263], [9.795, 6.302, 14.018], [2.451, 1.574, 12.101], [2.836, 3.386, 5.291], [2.194, 7.564, 6.479], [0.854, 8.256, 9.845], [7.838, 1.337, 8.069], [1.308, 3.157, 9.125], [9.043, 6.058, 10.054], [4.456, 1.588, 6.062], [9.086, 9.442, 9.584], [6.735, 4.478, 11.457], [9.822, 1.843, 10.965], [5.21, 5.213, 9.453], [4.369, 9.915, 9.257], [3.696, 0.607, 10.115], [8.621, 2.421, 15.811], [0.028, 6.51, 5.33], [10.078, 0.364, 11.688], [10.154, 7.907, 7.484], [0.769, 8.077, 11.464], [5.563, 3.87, 5.057], [4.366, 4.037, 7.356], [0.047, 3.06, 13.573], [4.326, 9.26, 6.11], [7.028, 4.199, 5.759], [9.54, 4.99, 8.967], [9.684, 8.339, 11.879], [3.38, 8.829, 8.475], [7.637, 2.713, 5.967], [5.404, 9.079, 10.173], [4.62, 3.011, 11.344], [1.472, 2.885, 6.028], [1.034, 4.354, 13.631], [7.496, 9.86, 11.702], [6.132, 8.942, 11.618], [0.607, 7.782, 6.161], [0.82, 5.984, 13.644], [0.201, 0.11, 6.282], [8.99, 9.659, 11.192], [7.367, 1.916, 19.652], [10.014, 3.034, 12.032], [8.274, 1.674, 10.578], [6.645, 7.432, 11.84], [1.792, 2.91, 7.619], [9.182, 0.542, 5.97], [5.629, 3.934, 10.431], [7.696, 2.387, 9.24], [9.522, 5.233, 7.38], [6.172, 2.818, 9.378], [2.647, 3.09, 9.964], [10.381, 8.952, 8.716], [7.81, 1.194, 6.467], [5.103, 0.162, 6.503], [3.623, 8.076, 7.05], [0.579, 4.577, 9.323], [0.302, 1.996, 9.707], [5.194, 0.178, 8.111], [0.514, 9.245, 5.446], [6.644, 5.122, 7.054], [0.252, 3.848, 5.554], [9.777, 5.136, 5.793], [3.392, 2.012, 10.902], [0.392, 5.143, 16.621], [8.309, 4.967, 5.071], [0.235, 9.826, 20.109], [5.433, 8.545, 22.066], [5.434, 5.826, 21.881], [1.936, 7.08, 23.463], [1.935, 5.827, 21.881], [2.077, 9.996, 18.211], [7.063, 3.541, 18.483], [5.431, 1.825, 23.455], [3.574, 4.365, 16.031], [3.681, 0.532, 23.819], [8.868, 4.429, 18.19], [7.182, 9.662, 22.352], [0.183, 4.418, 22.369], [1.93, 3.3, 22.073], [3.624, 8.623, 18.591], [7.18, 2.972, 23.889], [8.93, 1.825, 23.457], [8.933, 3.303, 22.076], [0.415, 9.451, 16.343], [2.396, 5.878, 16.555], [6.94, 4.598, 20.198], [7.182, 8.226, 23.885], [1.926, 0.576, 21.868], [8.937, 5.831, 21.888], [8.93, 0.578, 21.868], [1.935, 8.547, 22.065], [7.425, 5.293, 14.028], [0.181, 2.971, 23.89], [5.431, 0.574, 21.867], [1.904, 6.634, 14.68], [3.683, 4.415, 22.362], [1.929, 0.891, 19.721], [0.447, 4.668, 20.082], [5.342, 5.785, 19.807], [3.684, 8.228, 23.884], [2.078, 5.846, 19.848], [3.757, 2.98, 17.731], [0.25, 3.693, 18.282], [7.167, 9.885, 20.134], [3.645, 4.664, 20.319], [5.434, 7.078, 23.464], [6.758, 8.767, 16.351], [3.689, 7.197, 19.937], [3.732, 1.903, 19.573], [7.18, 0.53, 23.824], [3.686, 5.783, 23.836], [6.623, 6.142, 16.349], [5.5, 2.463, 14.712], [1.788, 2.191, 17.958], [3.684, 9.663, 22.348], [0.053, 1.956, 19.677], [2.295, 4.629, 18.203], [7.184, 5.784, 23.842], [5.262, 4.46, 18.205], [8.934, 8.549, 22.074], [9.047, 7.52, 17.778], [8.985, 0.719, 19.836], [5.433, 3.299, 22.07], [0.191, 5.784, 23.845], [1.93, 1.825, 23.456], [4.795, 6.75, 14.499], [5.471, 0.726, 19.667], [7.353, 8.704, 18.221], [8.949, 10.083, 18.209], [0.185, 9.665, 22.35], [0.178, 0.53, 23.825], [8.936, 7.082, 23.47], [0.106, 8.792, 18.143], [7.183, 4.417, 22.367], [3.682, 9.954, 20.23], [3.681, 2.972, 23.885], [0.188, 8.228, 23.884], [0.658, 1.614, 13.97], [7.818, 1.057, 15.562], [1.493, 0.736, 16.124], [1.701, 9.205, 12.151], [3.959, 7.205, 17.068], [8.734, 5.759, 16.165], [1.513, 0.374, 12.884], [5.074, 9.411, 12.736], [5.663, 1.956, 17.84], [8.131, 5.969, 12.103], [7.514, 3.554, 16.322], [5.452, 7.567, 15.993], [4.461, 9.18, 15.493], [1.596, 7.293, 18.33], [3.582, 1.442, 16.359], [6.225, 7.33, 18.994], [5.665, 0.615, 15.827], [5.286, 9.838, 18.202], [5.631, 4.521, 14.85], [9.256, 3.259, 14.531], [2.301, 10.224, 14.343], [3.5, 8.412, 13.81], [9.89, 2.247, 16.828]]}, "run_times": ["melt and quench of 2 cells with the learned potential PET-MAD, 64 runs (167 atoms): 2,063 to 5,557 s each on 4 vCPUs (AMD EPYC, Intel Xeon).", "r²SCAN relaxation, 128 runs (167 atoms): 404 to 10,695 s each on 16 vCPUs (AMD EPYC, Intel Xeon).", "HSE06 single point, 3 runs (167 atoms): 471 to 1,102 s each on 16 vCPUs (AMD EPYC, Intel Xeon)."]}